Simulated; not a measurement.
{"formula": "Ga2CrMoO6", "space_group": "C2/c", "property": "phonon spectrum", "method": {"name": "harmonic phonons by finite displacements in r²SCAN+U", "program": "The DFT code for the forces and phonopy 4.13 for the interpolation, with our own scripts for the force constants and sums", "known_error": "In our tests of r²SCAN on magnetic insulators, mostly with a U, the highest optical frequency at Γ, without any longitudinal shift, was typically 1% from the measured one and at worst 35% (17 crystals), and the entropy, which lacks the spins' part, up to 22% too low (4)."}, "notes": ["The force constants are from frozen waves at 8 distinct wavevectors, on a superlattice that is at least 10 Å across.", "Its magnetic state has less symmetry than its space group, as has any distortion that comes with it, which can split modes, and where it makes two kinds of one named point, the softer is listed.", "The LO–TO splitting is from Born charges and ε∞ found by perturbation theory with PBEsol+U, on the crystal as relaxed in PBEsol+U, with a U of 2.8 eV on Cr and 4.38 eV on Mo, so the longitudinal modes and the highest frequency are less sure than the rest.", "The optical frequencies at Γ are without the shift of the longitudinal modes.", "The sums over the modes are given whether or not the crystal survives to each temperature, and leave out anharmonicity, thermal expansion and the spins' part.", "An instability between the calculated wavevectors could be missed, as could a weak one to a uniform strain.", "The Debye temperature is that of a Debye spectrum with the same mean frequency, and can lie far from the usual one, which rests on the sound waves.", "The dispersion's lines are in the reciprocal axes of the conventional cell, and run from Γ up to the wave that doubles the primitive cell. A point with * is interpolated, which is least sure for the lowest branches, and can make a real mode imaginary. At ζ = 0 the longitudinal modes have their shift for that direction. The moments make some equivalent directions unlike. Each line is only one of those, and its indices don't say which.", "Wavevectors q are in the reciprocal axes of the conventional cell.", "The remaining notes are on the crystal's structure and ground state.", "The gap in r²SCAN+U may be too narrow, but a U on Mo or W can also open a gap in a crystal that is really a metal.", "r²SCAN+U can choose the wrong magnetic order, or give one to a crystal that really has none."], "values": {"has_imaginary_modes": false, "highest_frequency_cm-1": 769, "optical_frequencies_at_gamma_cm-1": [100, 121, 146, 162, 163, 171, 177, 178, 181, 184, 209, 218, 218, 236, 240, 256, 266, 271, 282, 285, 303, 306, 315, 335, 345, 359, 384, 389, 393, 421, 427, 433, 440, 455, 461, 471, 478, 479, 495, 539, 540, 555, 588, 591, 595, 618, 634, 652, 657, 668, 670, 672, 702, 705, 730, 732, 736], "highest_longitudinal_frequency_at_gamma_cm-1": 767, "frequencies_at_zone_boundary_cm-1": {"q = (1/2, 1/2, 0)": [68, 80, 89, 100, 123, 151, 156, 160, 173, 177, 194, 197, 198, 209, 212, 216, 220, 228, 249, 260, 266, 284, 287, 302, 311, 322, 329, 336, 365, 377, 383, 399, 423, 425, 429, 440, 460, 467, 471, 483, 483, 500, 541, 543, 578, 588, 596, 615, 634, 636, 659, 664, 671, 673, 675, 706, 720, 738, 742, 763], "q = (1, 0, 0)": [77, 86, 125, 127, 135, 146, 147, 163, 170, 171, 184, 187, 209, 210, 214, 217, 223, 235, 240, 250, 269, 293, 297, 307, 308, 316, 335, 340, 364, 371, 378, 383, 419, 423, 426, 440, 454, 464, 468, 482, 484, 498, 545, 559, 572, 592, 597, 611, 616, 647, 668, 668, 671, 674, 694, 697, 722, 726, 745, 767], "q = (0, 0, 1/2)": [108, 108, 115, 115, 136, 136, 143, 144, 158, 158, 185, 185, 191, 191, 215, 215, 224, 224, 242, 242, 268, 268, 295, 295, 307, 307, 355, 355, 369, 369, 390, 390, 423, 423, 438, 438, 451, 451, 470, 470, 516, 516, 560, 560, 575, 575, 603, 603, 629, 629, 646, 646, 680, 680, 696, 696, 725, 725, 746, 746], "q = (1/2, 1/2, 1/2)": [113, 116, 117, 131, 134, 144, 152, 154, 163, 170, 172, 176, 183, 202, 214, 221, 227, 227, 251, 252, 267, 271, 285, 293, 307, 309, 340, 342, 357, 367, 386, 394, 419, 423, 438, 441, 452, 454, 466, 471, 519, 523, 534, 548, 587, 588, 595, 619, 621, 639, 642, 645, 681, 687, 696, 696, 725, 737, 738, 747], "q = (1, 0, 1/2)": [118, 118, 125, 125, 141, 141, 157, 157, 165, 165, 180, 180, 194, 194, 214, 214, 231, 231, 272, 272, 278, 278, 290, 290, 302, 302, 330, 330, 352, 352, 383, 384, 418, 418, 442, 442, 451, 451, 461, 461, 525, 525, 542, 542, 587, 587, 604, 604, 634, 635, 644, 644, 687, 687, 700, 700, 729, 729, 745, 745]}, "dispersion_cm-1": {"(ζ, 0, 0)": {"ζ = 0": [0, 0, 0, 100, 121, 146, 162, 165, 171, 177, 178, 181, 184, 218, 219, 231, 236, 240, 266, 271, 275, 282, 285, 303, 308, 315, 335, 345, 359, 384, 389, 393, 421, 427, 433, 440, 455, 461, 471, 479, 479, 495, 539, 540, 588, 591, 595, 603, 618, 652, 657, 666, 670, 672, 689, 702, 730, 732, 736, 739], "ζ = 1/2*": [54, 56, 109, 116, 124, 142, 146, 161, 167, 168, 178, 189, 194, 218, 222, 225, 239, 241, 253, 262, 276, 286, 291, 301, 307, 310, 331, 342, 369, 371, 383, 395, 419, 422, 426, 440, 460, 462, 472, 480, 483, 488, 542, 545, 586, 587, 596, 606, 616, 650, 662, 667, 672, 674, 691, 702, 724, 729, 740, 756], "ζ = 1": [77, 86, 125, 127, 135, 146, 147, 163, 170, 171, 184, 187, 209, 210, 214, 217, 223, 235, 240, 250, 269, 293, 297, 307, 308, 316, 335, 340, 364, 371, 378, 383, 419, 423, 426, 440, 454, 464, 468, 482, 484, 498, 545, 559, 572, 592, 597, 611, 616, 647, 668, 668, 671, 674, 694, 697, 722, 726, 745, 767]}, "(0, ζ, 0)": {"ζ = 0": [0, 0, 0, 100, 121, 146, 162, 163, 171, 177, 178, 181, 184, 209, 218, 220, 240, 240, 256, 266, 271, 282, 285, 303, 306, 316, 335, 345, 360, 384, 389, 393, 421, 427, 433, 440, 455, 471, 478, 479, 495, 525, 539, 553, 555, 588, 595, 618, 622, 634, 652, 658, 668, 670, 672, 705, 729, 732, 736, 767], "ζ = 1/2*": [66, 71, 104, 115, 128, 128, 136, 165, 172, 180, 185, 199, 203, 205, 210, 219, 226, 229, 238, 260, 262, 291, 293, 301, 314, 326, 327, 337, 358, 382, 389, 391, 419, 427, 428, 440, 461, 463, 474, 481, 487, 514, 541, 556, 562, 589, 595, 615, 634, 641, 649, 664, 670, 672, 675, 711, 718, 732, 741, 769], "ζ = 1": [77, 86, 125, 127, 135, 146, 147, 163, 170, 171, 184, 187, 209, 210, 214, 217, 223, 235, 240, 250, 269, 293, 297, 307, 308, 316, 335, 340, 364, 371, 378, 383, 419, 423, 426, 440, 454, 464, 468, 482, 484, 498, 545, 559, 572, 592, 597, 611, 616, 647, 668, 668, 671, 674, 694, 697, 722, 726, 745, 767]}, "(0, 0, ζ)": {"ζ = 0": [0, 0, 0, 100, 121, 146, 162, 163, 172, 177, 178, 181, 184, 211, 218, 220, 236, 240, 259, 266, 271, 282, 285, 303, 306, 315, 335, 345, 359, 384, 389, 393, 421, 427, 433, 444, 455, 461, 471, 479, 495, 539, 540, 541, 570, 588, 591, 595, 618, 652, 656, 657, 670, 672, 696, 702, 730, 732, 736, 742], "ζ = 1/4*": [58, 58, 113, 115, 125, 138, 154, 158, 160, 165, 169, 186, 189, 201, 214, 223, 224, 235, 236, 266, 270, 279, 286, 300, 304, 316, 347, 356, 357, 384, 385, 390, 419, 429, 430, 448, 450, 457, 462, 481, 497, 535, 548, 554, 570, 583, 596, 603, 618, 647, 647, 652, 670, 680, 695, 702, 726, 726, 739, 748], "ζ = 1/2": [108, 108, 115, 115, 136, 136, 143, 144, 158, 158, 185, 185, 191, 191, 215, 215, 224, 224, 242, 242, 268, 268, 295, 295, 307, 307, 355, 355, 369, 369, 390, 390, 423, 423, 438, 438, 451, 451, 470, 470, 516, 516, 560, 560, 575, 575, 603, 603, 629, 629, 646, 646, 680, 680, 696, 696, 725, 725, 746, 746]}}, "density_of_states": {"bin_width_cm-1": 40, "percent_of_modes": [0, 1, 4, 8, 9, 8, 6, 7, 5, 6, 5, 8, 3, 4, 5, 4, 7, 4, 6, 0]}, "mean_frequency_cm-1": 396, "mean_frequency_by_element_cm-1": {"Ga": 254, "Cr": 309, "Mo": 228, "O": 486}, "debye_temperature_of_the_mean_frequency_K": 759, "widest_gap_cm-1": 16, "branch_groups": [{"branches": 32, "range_cm-1": [0, 400], "kinetic_energy_percent": {"O": 34, "Ga": 33, "Mo": 17, "Cr": 15}}, {"branches": 28, "range_cm-1": [416, 769], "kinetic_energy_percent": {"O": 89}}], "zero_point_energy_meV_per_atom": 73.6, "vibrational_free_energy_meV_per_atom": {"50 K": 74, "100 K": 73, "200 K": 65, "298 K": 52, "600 K": -25, "1000 K": -182}, "vibrational_entropy_J_per_K_mol_atoms": {"50 K": 0.7, "100 K": 3.4, "200 K": 10.3, "298 K": 16.7, "600 K": 31.3, "1000 K": 43.3}, "isochoric_heat_capacity_J_per_K_mol_atoms": {"50 K": 1.9, "100 K": 6.4, "200 K": 13.8, "298 K": 18.2, "600 K": 22.8, "1000 K": 24.1}, "isochoric_specific_heat_at_298_K_J_per_g_K": 0.474, "mean_on_site_force_constant_N_per_m": {"Ga": 365, "Cr": 343, "Mo": 372, "O": 253}, "rms_displacement_along_one_axis_at_298_K_Å": {"Ga": 0.065, "Cr": 0.059, "Mo": 0.058, "O": 0.075}, "rms_displacement_along_one_axis_at_0_K_Å": {"Ga": 0.036, "Cr": 0.036, "Mo": 0.031, "O": 0.053}, "rms_displacement_by_axis_at_298_K_Å": {"Ga": {"a": 0.064, "b": 0.067, "c": 0.064}, "Cr": {"a": 0.062, "b": 0.058, "c": 0.057}, "Mo": {"a": 0.06, "b": 0.057, "c": 0.056}, "O": {"a": 0.079, "b": 0.074, "c": 0.071}}}, "structure": {"cell": {"a": 9.673, "b": 8.916, "c": 5.314, "beta": 100.68}, "sites": [["Ga", "8f", 0.1916, 0.0929, 0.3077], ["Cr", "4e", 0, 0.4093, 0.25], ["Mo", "4e", 0, 0.7653, 0.25], ["O", "8f", 0.1107, 0.4183, 0.6134], ["O", "8f", 0.1153, 0.2564, 0.1286], ["O", "8f", 0.1338, 0.0755, 0.6168]], "relaxed_in": "r²SCAN+U (U = 1 eV on Cr and 2.7 eV on Mo)", "starting_structure": "a calculated one from the Alexandria database"}, "ground_state": {"method": "r²SCAN+U", "program": "dft", "energy_above_hull_meV_per_atom": 7, "magnetic_order": "antiferromagnetic"}, "notes_on_the_results": {"notes": ["The zone's boundary is listed only where a wave doubles the cell. The softest mode there has 40% of its kinetic energy on Ga, 24% on Mo, 20% on O and 15% on Cr.", "The forces are those of its calculated antiferromagnetic order at 0 K."]}, "run_times": {"this_property": ["r²SCAN+U single point, 271 runs (spin-polarised): from 47 s (40 atoms, 48 k-points) to 4.2 min (80 atoms, 24 k-points) on 16 vCPUs, summing to 8.0 h.", "PBEsol+U single point, 2 runs (40 atoms, spin-polarised): 19 s (24 k-points) and 44 s (96 k-points) on 16 vCPUs (AMD EPYC).", "PBEsol+U relaxation (40 atoms, 24 k-points, spin-polarised, 5 steps): 24 s on 16 vCPUs (AMD EPYC).", "PBEsol+U single point with band energies, 2 runs (40 atoms, 96 k-points, spin-polarised): 54 s (bands at 42 k-points) and 85 s (bands at 69 k-points) on 16 vCPUs (AMD EPYC).", "PBEsol+U DFPT permittivity and Born charges with their ground state (40 atoms, 36 k-points, further k-points of its own for the field's response, spin-polarised): 1.9 min on 16 vCPUs (AMD EPYC).", "phonopy, phonon spectrum and thermal properties from given force constants (20 atoms): 8 s on 4 vCPUs (AMD EPYC).", "phonopy, phonon density of states from given force constants (20 atoms): 5 s on 4 vCPUs (AMD EPYC).", "phonopy, phonon dispersion from given force constants (20 atoms): 2 s on 4 vCPUs (AMD EPYC).", "Together these used 129 vCPU-hours."]}}